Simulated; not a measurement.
{"formula": "RhGa", "space_group": "Pm-3m", "property": "relaxed structure and ground state", "method": {"name": "vdW-DF-cx", "program": "VASP 6.6.1", "in_general": "The crystal is relaxed with density functional theory in VASP, a plane-wave PAW code, using vdW-DF-cx, a nonlocal van der Waals functional, with spin. DFT starts from a learned potential's guess (PET-MAD or PET-OMat) where that lies near the starting structure, and from the starting structure too where the guess goes far. A few collinear magnetic orders are tried wherever a moment survives, and the relaxation keeps the starting symmetry unless such an order lowers it. All this is at 0 K, for perfectly ordered crystals, without zero-point energy, spin–orbit coupling or a Hubbard U. VASP gives the energies, forces and stresses, and our own optimiser moves the atoms and the cell, with the stress corrected for the finite cutoff."}, "structure": {"cell": {"a": 3.003}, "sites": [["Rh", "1a", 0, 0, 0], ["Ga", "1b", 0.5, 0.5, 0.5]], "relaxed_in": "vdW-DF-cx", "starting_structure": "a measured one from the Crystallography Open Database", "before_relaxation": {"space_group": "Pm-3m", "cell": {"a": 3.003}, "sites": [["Rh", "1a", 0, 0, 0], ["Ga", "1b", 0.5, 0.5, 0.5]]}}, "values": {"volume_Å3_per_atom": 13.55, "density_g_per_cm3": 10.58, "formation_energy_eV_per_atom": -0.68, "band_gap_eV": 0.0, "magnetic_order": "none"}, "measured": ["Measured at an unlisted temperature: a = 3.003 Å (Schulz et al., Journal of Phase Equilibria, 1991; COD 1540930). The relaxed volume is the same."], "notes_on_the_results": {"notes": ["Relaxed RhGa: space group Pm-3m, 2 atoms in the primitive cell, 13.55 Å³ per atom, 10.58 g/cm³", "Neighbours: Rh has 8 Ga at 2.60 Å and 6 Rh at 3.00 Å. Ga has 8 Rh at 2.60 Å and 6 Ga at 3.00 Å.", "Formation energy: −0.680 eV per atom, from fcc Rh (space group Fm-3m) and α-Ga (space group Cmce).", "Magnetism: no moments. No lower state came from starting with parallel spins.", "Band gap (vdW-DF-cx): none, so it is a metal. The density of states at the Fermi level, averaged over about 0.1 eV, is 0.33 per eV per atom."]}, "run_times": {"this_calculation": ["VASP, vdW-DF-cx single point, 3 runs (2 atoms, light settings): from 12 s (1,458 k-points) to 17 s (1,458 k-points, spin-polarised) on 16 vCPUs (AMD EPYC), summing to 45 s.", "The learned potential PET-OMat, finite-difference Hessian to precondition DFT's relaxation, 2 runs (2 atoms): 7 to 8 s each on 4 vCPUs (Intel Xeon).", "VASP, vdW-DF-cx relaxation, 2 runs (2 atoms, 3 steps): 40 s (13×13×13 k-mesh) and 46 s (4,000 k-points) on 16 vCPUs.", "VASP, vdW-DF-cx single point with band energies (2 atoms, 1,458 k-points, bands at 146 k-points): 16 s on 16 vCPUs (AMD EPYC).", "Together these used 40 vCPU-minutes."]}}